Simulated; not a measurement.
{"formula": "Rh3Au2Bi8", "space_group": "Cmmm", "property": "relaxed structure and formation energy", "method": {"name": "r²SCAN+rVV10", "program": "dft"}, "notes": ["A learned potential took the relaxation's first steps, and DFT finished it. No distortion of lower symmetry was looked for, except any that an order of spins or orbitals brings, so the crystal may be unstable against one.", "The values with spin–orbit coupling rest on a further run, with no atom moved. All the others leave it out. In our tests on four compounds of Pb, formation energies lay 0.12 eV per atom below measured enthalpies on average without the coupling, and 0.03 below with it.", "The hull is built from a list of measured and predicted phases of these elements, in the same method. Most of those were relaxed by a learned potential and then loosely by DFT, which in a few left the potential's cell as it was.", "In our tests the cohesive energies of 22 transition metals missed by 0.4 eV per atom on average, and a compound carries its elements' errors in proportion.", "Without spin–orbit coupling, which lowers free atoms of Tl, Pb, Bi and Po, the cohesive energy is too high.", "The states at the Fermi level are averaged over about 0.1 eV.", "A label such as Rh1 counts that element's sites, in the structure's order.", "The formation energy is relative to fcc Rh, fcc Au and rhombohedral Bi.", "Our list of phases has no other structure of this formula, so none was compared."], "values": {"formation_energy_eV_per_atom": -0.021, "energy_above_hull_meV_per_atom": 141, "cohesive_energy_eV_per_atom": 3.52, "band_gap_eV": 0.0, "states_at_fermi_level_per_eV_per_atom": 0.53, "unenhanced_sommerfeld_coefficient_mJ_per_K2_per_mol_of_atoms": 1.25, "density_g_per_cm3": 12.15, "volume_Å3_per_atom": 24.96, "magnetic_order": "none", "formation_energy_with_spin_orbit_eV_per_atom": 0.047, "band_gap_with_spin_orbit_eV": 0.0, "states_at_fermi_level_with_spin_orbit_per_eV_per_atom": 0.54, "dimensions_of_bonding": 3, "is_polar": false, "nearest_neighbours_Å": {"Rh–Bi": 2.88, "Au–Bi": 3.01}, "neighbours": {"Rh1": "8 Bi (4 at 2.89 and 4 at 2.91 Å) [cube]", "Rh2": "8 Bi (2 at 2.88, 4 at 2.90 and 2 at 2.95 Å) [cube]", "Au": "8 Bi at 3.01 to 3.08 Å [cube]", "Bi1": "4 Rh (2 at 2.91 and 2 at 2.95 Å), 2 Au at 3.08 Å and 5 Bi (1 at 3.30 and 4 at 3.38 Å)", "Bi2": "2 Rh at 2.88 Å, 2 Au at 3.01 Å and 5 Bi (1 at 3.28 and 4 at 3.42 Å)", "Bi3": "3 Rh (1 at 2.89 and 2 at 2.90 Å), 2 Au at 3.04 and 3.07 Å and 5 Bi (1 at 3.27, 2 at 3.38 and 2 at 3.42 Å)"}, "shortest_distances_of_other_pairs_Å": {"Rh–Rh": 3.43, "Rh–Au": 3.57}, "lowest_mixture_of_other_formulas": [{"formula": "RhBi2", "space_group": "P2_1/c", "share_of_atoms": 0.692, "formation_energy_eV_per_atom": -0.232, "structure_is_from": "the Materials Project"}, {"formula": "AuBi", "space_group": "P6_3/mmc", "share_of_atoms": 0.308, "formation_energy_eV_per_atom": -0.004, "structure_is_from": "Alexandria"}], "energy_above_that_mixture_meV_per_atom": 141}, "structure": {"cell": {"a": 9.625, "b": 14.05, "c": 4.799}, "sites": [["Rh", "2a", 0, 0, 0], ["Rh", "4h", 0.2542, 0, 0.5], ["Au", "4i", 0, 0.2544, 0], ["Bi", "4j", 0, 0.1175, 0.5], ["Bi", "4j", 0, 0.3832, 0.5], ["Bi", "8p", 0.2472, 0.1162, 0]], "relaxed_in": "r²SCAN+rVV10", "before_relaxation": {"source": "a calculated one from the Alexandria database", "space_group": "Cmmm", "cell": {"a": 9.743, "b": 14.256, "c": 4.852}, "sites": [["Rh", "2a", 0, 0, 0], ["Rh", "4h", 0.2529, 0, 0.5], ["Au", "4i", 0, 0.2546, 0], ["Bi", "4j", 0, 0.1174, 0.5], ["Bi", "4j", 0, 0.3837, 0.5], ["Bi", "8p", 0.2472, 0.1167, 0]]}}, "notes_on_the_results": {"notes": ["No lower state came from starting with parallel or opposed spins."], "on_the_method": {"known_error": "On compounds with a large volume per atom in our tests, it missed measured formation enthalpies by 0.06 eV per atom and volumes by 1.7% on average. Its competing phases and elements may have used any of our builds. Put on one zero, their energies agreed within 0.13 meV per atom in nine of ten, but about one magnetic run in fifty ended in another state."}}, "run_times": {"relaxation_and_ground_state": ["The learned potential PET-MAD, first guess at the structure, which DFT may not use (13 atoms): 17 s on 4 vCPUs (AMD EPYC).", "r²SCAN+rVV10 single point, 3 runs (13 atoms): from 14 s (96 k-points, light settings) to 30 s (32 k-points, spin-polarised) on 4 vCPUs (Intel Xeon), summing to 62 s.", "r²SCAN+rVV10 single point, 10 runs: from 13 s to 37 s (both of those: 13 atoms, 96 k-points, spin-polarised, light settings) on 16 vCPUs (Intel Xeon), summing to 4.0 min.", "r²SCAN+rVV10 relaxation (13 atoms, 120 k-points, 5 steps): 20 s on 16 vCPUs (Intel Xeon).", "r²SCAN+rVV10 single point with band energies (13 atoms, 128 k-points, bands at 137 k-points): 41 s on 16 vCPUs (Intel Xeon).", "r²SCAN+rVV10 single point with density of states (13 atoms, 54 k-points, 432-point k-mesh for the density of states): 18 s on 16 vCPUs (Intel Xeon).", "r²SCAN+rVV10+SOC single point with density of states (13 atoms, 54 k-points, 432-point k-mesh for the density of states): 57 s on 16 vCPUs (Intel Xeon).", "Together these used 1.7 vCPU-hours."]}}